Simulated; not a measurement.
{"material": "amorphous P₀.₇Sc₀.₃O₂.₂ on InGaP₂", "family": "amorphous insulators on silicon, germanium and other cubic channels", "design": {"channel": "InGaP2", "host": "P", "guest": "Sc", "share": 0.3, "nitrogen": 0}, "what": "one cell of amorphous P₀.₇Sc₀.₃O₂.₂", "formula": "Sc10O75P24", "method": "Quenched from the melt with the learned potential PET-MAD, which also gave the vibrations, and relaxed with its cell in r²SCAN (our DFT code). The gap with vibrations is from one snapshot, so its difference from the gap at rest is noisy. A gap is at Γ. It passes over one filled level for every 20 anions, and up to as many empty ones that are spread over fewer than ten atoms. The optical permittivity is from r²SCAN in VASP.", "check_against_measurements": {"summary": "This method failed its check, against internal photoemission from one group on 12 channels and photoemission from seven groups on silicon. Between channels, a change in the insulator's conduction edge over the channel's valence edge was 0.68 eV off (root mean square), where 0.5 was allowed and predicting no change gives 0.70. A change of insulator was 0.69 eV off for electrons, against 0.64, and 0.87 for holes, against 0.92. Without silica, both were about twice as far off as predicting no change. Against internal photoemission, the conduction edges of insulators other than silica lay 0.5 eV too low on silicon, on average, and 0.5 eV too high on germanium. Barriers for holes were 0.7 eV too high on average, and Al₂O₃'s and HfO₂'s on silicon 0.9 to 2.3 eV too high. Nine of the alloy channels weren't compared, SiGe among them. The channel's gap, which the barrier for electrons subtracts, is unchecked, as are the density, the permittivity and the bonds.", "properties": {}}, "caveats": ["By our own rule, a cell is partly crystallised if its cations' strongest Bragg peak is over half a perfect crystal's. Glassy ones have 0.15 to 0.4 of it, and some lie between.", "The hybrid's gaps of these glasses can miss those of real films by about 2 eV either way. Silica's is 9.9 eV against a measured 8.9 (Afanas'ev and Stesmans, 2000)."], "quench_ps": 14.1, "partly_crystallised": false, "density_g_cm3": 2.192, "optical_permittivity_zz": 2.246, "gap_ev": {"r2scan": 5.064, "hse06": 6.53, "dielectric_dependent_pbe0": 9.569, "dielectric_dependent_pbe0_with_vibrations": 9.317}, "cations": {"P": {"anions_around": 4.0, "median_bond_angstrom": 1.527}, "Sc": {"anions_around": 5.5, "median_bond_angstrom": 2.067}}, "largest_force_left_ev_angstrom": 0.049, "structure_from_learned_potential": {"lattice_angstrom": [[12.254, 0.0, 0.0], [0.0, 12.254, 0.0], [0.0, 0.0, 12.254]], "sites_fractional": [["P", 0.4548, 0.5722, 0.0632], ["O", 0.6523, 0.4384, 0.9087], ["P", 0.8475, 0.9094, 0.2485], ["O", 0.313, 0.8535, 0.912], ["O", 0.21, 0.6631, 0.0515], ["O", 0.186, 0.8277, 0.271], ["O", 0.2801, 0.2623, 0.9483], ["O", 0.8391, 0.9931, 0.614], ["O", 0.6157, 0.0764, 0.9024], ["P", 0.2212, 0.1491, 0.1477], ["O", 0.6773, 0.4777, 0.5178], ["O", 0.4715, 0.4488, 0.0388], ["O", 0.9712, 0.6322, 0.7327], ["O", 0.3647, 0.7441, 0.3261], ["P", 0.6298, 0.4057, 0.6172], ["P", 0.7428, 0.0998, 0.9081], ["O", 0.5253, 0.4423, 0.6607], ["O", 0.7893, 0.5576, 0.0459], ["P", 0.6357, 0.9142, 0.3607], ["P", 0.5261, 0.1045, 0.9942], ["O", 0.704, 0.8782, 0.714], ["O", 0.8151, 0.855, 0.1234], ["O", 0.94, 0.8744, 0.7439], ["O", 0.08, 0.9697, 0.8666], ["O", 0.6345, 0.3434, 0.181], ["O", 0.9546, 0.6282, 0.9405], ["O", 0.7022, 0.6137, 0.8107], ["P", 0.3973, 0.9337, 0.8701], ["O", 0.5861, 0.8323, 0.4394], ["O", 0.7516, 0.8622, 0.3221], ["O", 0.5012, 0.8764, 0.8348], ["O", 0.9202, 0.8678, 0.9494], ["O", 0.2448, 0.4563, 0.0492], ["O", 0.8471, 0.4731, 0.8683], ["P", 0.1649, 0.2192, 0.9433], ["Sc", 0.101, 0.3947, 0.1148], ["Sc", 0.0756, 0.8552, 0.3875], ["O", 0.16, 0.0835, 0.2366], ["O", 0.2552, 0.1366, 0.4112], ["O", 0.7881, 0.0142, 0.9969], ["O", 0.726, 0.43, 0.7113], ["Sc", 0.5943, 0.1532, 0.494], ["O", 0.0717, 0.2224, 0.3638], ["P", 0.1329, 0.1208, 0.3628], ["O", 0.5255, 0.704, 0.6933], ["O", 0.4382, 0.0079, 0.9765], ["O", 0.1418, 0.5874, 0.8535], ["O", 0.3779, 0.8085, 0.602], ["O", 0.5645, 0.6059, 0.1087], ["Sc", 0.2735, 0.6933, 0.8994], ["P", 0.3137, 0.0976, 0.5195], ["O", 0.3477, 0.0172, 0.7946], ["O", 0.1631, 0.1192, 0.0368], ["P", 0.2381, 0.5642, 0.1181], ["P", 0.6515, 0.4989, 0.3906], ["O", 0.555, 0.4141, 0.3606], ["O", 0.1572, 0.5343, 0.2064], ["P", 0.7227, 0.4927, 0.8233], ["Sc", 0.1851, 0.0469, 0.743], ["O", 0.2112, 0.2721, 0.1664], ["P", 0.2635, 0.8623, 0.576], ["O", 0.4851, 0.2173, 0.9763], ["O", 0.2499, 0.1352, 0.6166], ["Sc", 0.3778, 0.3142, 0.0708], ["Sc", 0.6243, 0.7667, 0.8041], ["O", 0.4063, 0.6199, 0.5514], ["O", 0.3493, 0.9502, 0.31], ["O", 0.2045, 0.8893, 0.6795], ["Sc", 0.442, 0.9823, 0.178], ["P", 0.9589, 0.9435, 0.6292], ["O", 0.3406, 0.1215, 0.1428], ["O", 0.5833, 0.2166, 0.3405], ["P", 0.3103, 0.8388, 0.2643], ["O", 0.5714, 0.9227, 0.2559], ["O", 0.3632, 0.5793, 0.1574], ["O", 0.783, 0.0493, 0.797], ["P", 0.8879, 0.5254, 0.9808], ["P", 0.4092, 0.6866, 0.6546], ["O", 0.946, 0.8436, 0.2831], ["P", 0.7328, 0.994, 0.6871], ["P", 0.0335, 0.6396, 0.8332], ["P", 0.0061, 0.8768, 0.8534], ["O", 0.3554, 0.8443, 0.1463], ["O", 0.5925, 0.6075, 0.3861], ["O", 0.0793, 0.2968, 0.9856], ["O", 0.6499, 0.0661, 0.6381], ["P", 0.8033, 0.8866, 0.0033], ["O", 0.9641, 0.4556, 0.0458], ["O", 0.0354, 0.0342, 0.6537], ["Sc", 0.6519, 0.4656, 0.0751], ["O", 0.0902, 0.0153, 0.4095], ["O", 0.4398, 0.3126, 0.2255], ["O", 0.5687, 0.0787, 0.105], ["O", 0.0707, 0.7682, 0.8612], ["P", 0.5543, 0.3159, 0.2732], ["O", 0.6586, 0.0211, 0.4178], ["O", 0.416, 0.6341, 0.9639], ["O", 0.1982, 0.7995, 0.4945], ["O", 0.7467, 0.4859, 0.32], ["O", 0.7186, 0.8255, 0.9435], ["O", 0.4308, 0.1307, 0.5116], ["O", 0.3284, 0.6652, 0.7438], ["Sc", 0.4795, 0.7082, 0.4297], ["O", 0.309, 0.9686, 0.5179], ["O", 0.6449, 0.2881, 0.5799], ["O", 0.776, 0.21, 0.9328], ["O", 0.9789, 0.8663, 0.5384], ["O", 0.8516, 0.0274, 0.2365], ["O", 0.1374, 0.172, 0.8347]]}, "structure_after_r2scan": {"lattice_angstrom": [[12.278, -0.059, -0.234], [-0.059, 12.65, 0.046], [-0.234, 0.046, 11.677]], "sites_fractional": [["P", 0.4609, 0.5655, 0.0688], ["O", 0.6625, 0.45, 0.9191], ["P", 0.8421, 0.8971, 0.2653], ["O", 0.3275, 0.8495, 0.9001], ["O", 0.2176, 0.6526, 0.0684], ["O", 0.1754, 0.841, 0.2607], ["O", 0.2695, 0.2721, 0.9266], ["O", 0.8374, 0.9948, 0.6112], ["O", 0.6183, 0.0853, 0.9058], ["P", 0.223, 0.1474, 0.1389], ["O", 0.6996, 0.4568, 0.4951], ["O", 0.4764, 0.4494, 0.0357], ["O", 0.963, 0.6581, 0.7349], ["O", 0.3472, 0.7389, 0.3064], ["P", 0.6385, 0.4041, 0.6059], ["P", 0.7465, 0.091, 0.9169], ["O", 0.5344, 0.4538, 0.6252], ["O", 0.8035, 0.5632, 0.061], ["P", 0.6237, 0.9018, 0.3595], ["P", 0.525, 0.1073, 0.9954], ["O", 0.7016, 0.8739, 0.696], ["O", 0.8077, 0.8457, 0.1351], ["O", 0.9415, 0.8853, 0.7534], ["O", 0.0894, 0.9739, 0.8805], ["O", 0.6394, 0.3293, 0.1694], ["O", 0.9592, 0.638, 0.9525], ["O", 0.7043, 0.6162, 0.8045], ["P", 0.4078, 0.9327, 0.8619], ["O", 0.5699, 0.8183, 0.4339], ["O", 0.7449, 0.8567, 0.3405], ["O", 0.5138, 0.8838, 0.8275], ["O", 0.9267, 0.8827, 0.9679], ["O", 0.2471, 0.4524, 0.0493], ["O", 0.8538, 0.4861, 0.8713], ["P", 0.1544, 0.2292, 0.929], ["Sc", 0.1077, 0.3867, 0.125], ["Sc", 0.0753, 0.8635, 0.3901], ["O", 0.1532, 0.0855, 0.2258], ["O", 0.2579, 0.1335, 0.4042], ["O", 0.7771, 0.0049, 0.0147], ["O", 0.7276, 0.4339, 0.7112], ["Sc", 0.5936, 0.1487, 0.4974], ["O", 0.0747, 0.2217, 0.3558], ["P", 0.1322, 0.1214, 0.3566], ["O", 0.5149, 0.6985, 0.6999], ["O", 0.4481, 0.0029, 0.9765], ["O", 0.138, 0.6033, 0.8554], ["O", 0.3721, 0.8195, 0.6272], ["O", 0.5693, 0.6012, 0.1216], ["Sc", 0.2748, 0.6976, 0.9102], ["P", 0.3156, 0.1014, 0.5223], ["O", 0.3532, 0.0167, 0.788], ["O", 0.162, 0.1281, 0.0205], ["P", 0.2473, 0.5516, 0.1293], ["P", 0.6432, 0.4914, 0.3762], ["O", 0.5535, 0.4033, 0.3458], ["O", 0.1737, 0.5153, 0.2228], ["P", 0.7268, 0.5005, 0.826], ["Sc", 0.1838, 0.0539, 0.7479], ["O", 0.2229, 0.2662, 0.1616], ["P", 0.2643, 0.8746, 0.5833], ["O", 0.4738, 0.2099, 0.9637], ["O", 0.2488, 0.1393, 0.6176], ["Sc", 0.3776, 0.32, 0.0502], ["Sc", 0.6284, 0.7665, 0.7966], ["O", 0.3841, 0.6415, 0.5436], ["O", 0.3533, 0.9389, 0.311], ["O", 0.1945, 0.9026, 0.6804], ["Sc", 0.4391, 0.9785, 0.1732], ["P", 0.9583, 0.9503, 0.6324], ["O", 0.3364, 0.1074, 0.1376], ["O", 0.5909, 0.212, 0.3395], ["P", 0.2993, 0.8406, 0.2525], ["O", 0.5718, 0.9046, 0.2398], ["O", 0.3742, 0.5625, 0.1695], ["O", 0.7815, 0.0284, 0.8076], ["P", 0.898, 0.5344, 0.9906], ["P", 0.3966, 0.6949, 0.6584], ["O", 0.9367, 0.8275, 0.3008], ["P", 0.7327, 0.9881, 0.6853], ["P", 0.0308, 0.657, 0.8394], ["P", 0.0112, 0.8862, 0.8682], ["O", 0.3386, 0.8538, 0.1292], ["O", 0.5792, 0.5901, 0.3938], ["O", 0.0751, 0.3026, 0.9824], ["O", 0.6516, 0.066, 0.6429], ["P", 0.8053, 0.8843, 0.011], ["O", 0.9777, 0.4648, 0.0544], ["O", 0.0314, 0.0419, 0.6569], ["Sc", 0.6699, 0.4745, 0.102], ["O", 0.0897, 0.0208, 0.4092], ["O", 0.4437, 0.2935, 0.2097], ["O", 0.5637, 0.0898, 0.1161], ["O", 0.0712, 0.7792, 0.8786], ["P", 0.5585, 0.3024, 0.2607], ["O", 0.632, 0.0073, 0.4187], ["O", 0.4176, 0.6339, 0.9715], ["O", 0.2057, 0.8116, 0.4921], ["O", 0.722, 0.4978, 0.2822], ["O", 0.7311, 0.821, 0.9358], ["O", 0.4317, 0.1379, 0.5171], ["O", 0.3181, 0.6631, 0.7473], ["Sc", 0.4669, 0.6968, 0.4116], ["O", 0.3174, 0.9764, 0.5273], ["O", 0.6461, 0.2863, 0.5843], ["O", 0.797, 0.1928, 0.937], ["O", 0.9803, 0.8736, 0.5415], ["O", 0.8542, 0.0112, 0.2549], ["O", 0.1169, 0.1817, 0.8178]]}, "run_times": ["r²SCAN and HSE06 on the channel's crystal in our DFT code (8 atoms): 85 s on 16 vCPUs (Intel Xeon).", "melt, quench and vibrations of the glass with PET-MAD, 6 runs (109 atoms): 4,209 to 4,578 s each on 4 vCPUs (AMD EPYC).", "r²SCAN relaxation of the glass in our DFT code, 5 runs (109 atoms): 296 to 672 s each on 16 vCPUs (AMD EPYC, Intel Xeon).", "levels of the glass in our DFT code, once with HSE06 and twice with dielectric-dependent PBE0, 5 runs (109 atoms): 243 to 1,082 s each on 16 vCPUs (AMD EPYC, Intel Xeon).", "r²SCAN relaxation of the glass in our DFT code, with no result: 1,463 s on 16 vCPUs (AMD EPYC).", "melt and quench of the insulator on the channel with PET-MAD, 10 runs (241 atoms): 596 to 1,929 s each on 16 vCPUs (AMD EPYC, Intel Xeon).", "r²SCAN relaxation of the stack in our DFT code, 10 runs (241 atoms): 259 to 585 s each on 16 vCPUs (AMD EPYC, Intel Xeon)."]}